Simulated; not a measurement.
{"formula": "AgGa2AsSe2", "space_group": "I-4m2", "property": "Seebeck coefficient against doping and temperature", "of": {"carriers": "holes"}, "method": {"name": "Boltzmann equation at a constant relaxation time, on HSE06's bands with spin–orbit coupling, as our own script fitted them to its levels and r²SCAN's", "program": "The DFT code and BoltzTraP2 26.3.1", "known_error": "In our tests on 16 doped crystals with gaps under 1 eV in r²SCAN, it missed 66 measured coefficients by 20 μV/K in the median, and nine in ten by under 70. Our checks add no k-points between the lines that a note describes, so a value can occasionally be off by several times what they show, above all where many bands cross near an edge, as in a supercell."}, "notes": ["Each mass is that of one parabolic band with as many holes and the same conductivity or Seebeck coefficient. Those are of the holes alone, and count the undoped crystal's own among them.", "The values without an axis are for grains of all orientations side by side.", "While one sign of carrier conducts, the coefficient depends on how the relaxation time changes with energy, and not on its length. The second set of values has scattering in proportion to the density of states, which in doped crystals missed measurements by more, nearly always falling short, and sometimes had the wrong sign.", "Doping only moves the Fermi level in the static crystal's bands, which is crude at 10²¹ per cm³. Phonon drag and polarons are left out, and whether the crystal can be so doped or so heated isn't calculated.", "The remaining notes are on the crystal's structure and ground state.", "r²SCAN+rVV10 puts Cu's and Ag's filled d levels too high, so such a compound's gap is typically 0.6 to 1.1 eV too narrow, and can close."], "caution": "Some of these results are doubtful; see the notes after them.", "structure": {"cell": {"a": 3.963, "c": 18.236}, "sites": [["Ag", "2a", 0, 0, 0], ["Ga", "4e", 0, 0, 0.3273], ["As", "2c", 0, 0.5, 0.25], ["Se", "4f", 0, 0.5, 0.5946]], "relaxed_in": "r²SCAN+rVV10", "starting_structure": "a calculated one, made by putting other elements into a structure from the Materials Project or the Crystallography Open Database and relaxing it with the learned potential PET-OMat"}, "values": {"net_doping_per_cm3": [1e+18, 1e+19, 1e+20, 1e+21], "seebeck_coefficient_microvolt_per_K": {"300 K": [423, 254, 135, 50], "600 K": [596, 402, 227, 98], "900 K": [577, 481, 293, 137]}, "seebeck_coefficient_with_scattering_by_density_of_states_microvolt_per_K": {"300 K": [282, 105, 49, -6], "600 K": [437, 247, 102, 22], "900 K": [-255, 317, 166, 60]}, "seebeck_coefficient_by_axis_microvolt_per_K": {"a": {"300 K": [412, 244, 136, 57], "600 K": [599, 406, 234, 111], "900 K": [590, 493, 305, 150]}, "c": {"300 K": [460, 280, 132, 25], "600 K": [588, 392, 206, 50], "900 K": [537, 445, 253, 78]}}, "conductivity_over_relaxation_time_1e18_per_ohm_m_s": {"300 K": [0.054, 0.49, 4.0, 30], "600 K": [0.039, 0.38, 3.6, 27], "900 K": [0.035, 0.32, 3.1, 25]}, "conductivity_over_relaxation_time_by_axis_1e18_per_ohm_m_s": {"a": {"300 K": [0.062, 0.54, 4.2, 34], "600 K": [0.043, 0.42, 3.9, 33], "900 K": [0.04, 0.36, 3.5, 31]}, "c": {"300 K": [0.039, 0.38, 3.5, 20], "600 K": [0.031, 0.31, 2.9, 17], "900 K": [0.025, 0.23, 2.2, 13]}}, "undoped_seebeck_coefficient_microvolt_per_K": {"600 K": -523, "900 K": -355}, "undoped_seebeck_coefficient_with_scattering_by_density_of_states_microvolt_per_K": {"600 K": -714, "900 K": -469}, "undoped_seebeck_coefficient_by_axis_microvolt_per_K": {"a": {"600 K": -525, "900 K": -350}, "c": {"600 K": -517, "900 K": -372}}, "undoped_conductivity_over_relaxation_time_1e18_per_ohm_m_s": {"600 K": 0.00083, "900 K": 0.027}, "undoped_conductivity_over_relaxation_time_by_axis_1e18_per_ohm_m_s": {"a": {"600 K": 0.00092, "900 K": 0.03}, "c": {"600 K": 0.00065, "900 K": 0.021}}, "undoped_carriers_of_each_sign_per_cm3": {"600 K": 3000000000000000.0, "900 K": 1.1e+17}, "fermi_level_below_the_valence_band_top_eV": {"300 K": [-0.05, 0.01, 0.1, 0.29], "600 K": [-0.19, -0.07, 0.06, 0.26], "900 K": [-0.37, -0.19, -0.01, 0.23]}, "conductivity_mass_in_electron_masses": {"300 K": [0.52, 0.58, 0.71, 0.95], "600 K": [0.72, 0.73, 0.79, 1.0], "900 K": [0.88, 0.88, 0.91, 1.1]}, "seebeck_mass_in_electron_masses": {"300 K": [0.58, 0.7, 1.1, 1.7], "600 K": [1.1, 1.1, 1.3, 1.8], "900 K": [1.4, 1.4, 1.5, 1.8]}, "highest_power_factor_over_relaxation_time_1e10_W_per_m_K2_s": {"300 K": 8.0, "600 K": 26, "900 K": 47}, "doping_at_that_power_factor_per_cm3": {"300 K": 3e+20, "600 K": 9e+20, "900 K": 1e+21}, "seebeck_coefficient_at_that_power_factor_microvolt_per_K": {"300 K": 89, "600 K": 104, "900 K": 137}, "with_a_coefficient_of_at_least_100_microvolt_per_K": {"highest_power_factor_over_relaxation_time_1e10_W_per_m_K2_s": {"300 K": 7.9}, "doping_at_that_power_factor_per_cm3": {"300 K": 2e+20}, "seebeck_coefficient_at_that_power_factor_microvolt_per_K": {"300 K": 101}}, "gap_of_these_bands_eV": 0.84}, "ground_state": {"method": "r²SCAN+rVV10", "program": "dft", "energy_above_hull_meV_per_atom": 24, "magnetic_order": "none"}, "notes_on_the_results": {"notes": ["The bands are r²SCAN's, corrected by a fit to HSE06's own levels at 52 k-points. Near the edges the fit misses a point that is left out of it by about 3 meV, on average.", "The bands have a gap of 0.84 eV, against a gap of 0.33 eV in r²SCAN with spin–orbit coupling. HSE06 was made self-consistent on a thin k-mesh, which can widen a narrow gap by about 0.05 eV.", "Within 0.3 eV of their top, the valence bands have maxima at Γ (one valley) and at Γ (one valley, 0.14 eV lower).", "The sums count the calculated bands' states within 1.2 eV of the band edges, with BoltzTraP2's limit on the Fermi function's argument (fd._FD_XMAX) set to 60. For the second set, our script finds the mean squared velocity at each energy in bins of 0.005 meV, on up to eight randomly shifted k-meshes.", "BoltzTraP2 interpolated the bands from 629 k-points that symmetry leaves distinct, and misses further points near the edges by about 1 meV. The crystal's lattice planes lie up to 9.1 Å apart, so each k-point near a band edge was put on a line of 16 across the zone, at right angles to those planes. As a check, the sums were repeated with lines of half as many, and with a Fourier series that is smoother from one line to the next, each time with other random shifts. That changes the given tables of Seebeck coefficients and conductivities by 2% or less, with a coefficient's size taken as at least 86 μV/K and at most 500.", "The undoped crystal's own electrons and holes change the coefficient by 10 μV/K or more up to 10¹⁸ per cm³ at 900 K, and the second set's often at heavier doping and lower temperature too. Those values hang on the gap, and on giving electrons and holes the same relaxation time.", "The undoped values hang on the gap, and the coefficient above all on the assumption that electrons and holes have the same relaxation time. At 600 K they hold only for a perfect crystal, since a real one's defects can outnumber so few carriers. At 300 K so few carriers cross the gap that they aren't given.", "The highest power factor is sought among the dopings of 10¹⁷ to 10²¹ per cm³ that give the coefficient the carriers' own sign, and leave the Fermi level within 0.5 eV of the gap. At 900 K it is still rising at one of those limits. At 300 K its coefficient is under 100 μV/K in size, so the carriers' own conduction of heat would leave a poor thermoelectric."]}, "run_times": {"this_property": ["r²SCAN single point, 2 runs (6 atoms): 11 s (256 k-points) and 16 s (64 k-points) on 4 vCPUs.", "r²SCAN single point with band energies, 3 runs (6 atoms, 243 k-points): from 9 s (bands at 3 k-points) to 15 s (bands at 87 k-points) on 4 vCPUs (Intel Xeon 6975P-C), summing to 33 s.", "r²SCAN+SOC single point with band energies, 8 runs (6 atoms, 128 k-points): from 10 s (bands at 27 k-points) to 55 s (bands at 119 k-points) on 16 vCPUs, summing to 4.3 min.", "r²SCAN+SOC single point with band energies, 3 runs (6 atoms, 128 k-points): from 24 s (bands at 4 k-points) to 29 s (bands at 6 k-points) on 4 vCPUs (AMD EPYC), summing to 81 s.", "Gaussian-process model of a hybrid's correction to the bands, 3 runs: 2 s each on 4 vCPUs (AMD EPYC), summing to 6 s.", "HSE06+SOC single point with band energies, 2 runs (6 atoms, 25 k-points, light settings): 78 s (bands at 20 k-points) and 2.9 min (bands at 26 k-points) on 16 vCPUs (AMD EPYC).", "BoltzTraP2, band interpolation and Boltzmann transport, 3 runs (6 atoms, 8 bands): from 18 s to 34 s (both of those: 629 irreducible k-points) on 4 vCPUs (AMD EPYC), summing to 81 s.", "BoltzTraP2, band interpolation and search for valleys (6 atoms, 8 bands, 156 irreducible k-points): 13 s on 4 vCPUs (AMD EPYC).", "Together these used 2.5 vCPU-hours."]}}